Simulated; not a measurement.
{"series": "Na through monolayer 1H-MoS₂ with one S vacancy in the upper face, under biaxial tension", "what_changes": "the strain", "about": "These values are gathered from the members' own records, and the series may have further members that aren't given here. A pair of members is compared in the methods that have both. The methods disagree on it if two put it in opposite orders, each by more than any stated margin, and it's otherwise too close to tell if one is within that margin. Signs are counted likewise. A percentage is null where the mean size is within the margin. Agreement between methods doesn't show that they're right.", "quantities": [{"quantity": "the barrier for one neutral atom to pass through, from where it lands on the upper face (0 where it falls into the opening; a low one can hide a deep trap, as it leaves out the energy to get away), in eV", "methods_and_checks": ["Plane-wave PAW DFT in our DFT code, on a neutral, free-standing sheet. r²SCAN+rVV10 (in TaS₂ and NbS₂, rev-vdW-DF2) relaxed the minima and paths, which the learned potential PET-MAD-S 1.6 proposed, and the other functionals are single points at its structures. The barriers are unchecked, as we found no measured one for a metal's passage through a known opening. Against related measurements, mostly on supported sheets or bulk crystals, r²SCAN+rVV10 missed two of our marks. Taking a top under the free atom's energy plus 0.3 eV as passable, it gave 4 of 5 reported outcomes (3 of them inferred with DFT's help), but not the only one that was blocked, Au at bilayer silica. For K on graphene it gave a binding 46% (0.46 eV) stronger, and a height just over 7% lower, than those on graphite, against marks of 25% and 7%. It met our marks on 6 bond lengths in graphene's holes (1.2% off on average; 4 are EXAFS fits of N-doped carbon powders) and on adatoms' sites and magnetism (5 of 6 right, but not Co's site). The search can miss a lower path or minimum. A second one, with other random starts and twice the effort, moved 5 of 58 random cases' barriers by over 0.1 eV: one down by 0.4 eV (53%), and four up by 8 to 14%. Another learned potential led DFT to a barrier over 0.1 eV lower in 2 of 27 (by 4 to 5%), and to such a deeper minimum in 1 of 28 (by 7% of its binding). Cells about twice as large moved 10 barriers by 0.05 eV on average (1.5% of their mean, but 45% of the smallest), and their binding energies by up to 7%, though the cases that depend most on the k-mesh weren't among them. In 4 cases VASP, on the same structures, differed by up to 0.02 eV in the barrier (at most 8%) and up to 0.13 eV in the binding energy (29% of that one)."], "members": [{"member": "0%", "r²SCAN+rVV10": 7.7, "HSE06+rVV10": 7.48, "rev-vdW-DF2": 7.5, "RPBE": 7.69}, {"member": "2%", "r²SCAN+rVV10": 6.28, "HSE06+rVV10": 5.84, "rev-vdW-DF2": 6.18, "RPBE": 6.38}, {"member": "4%", "r²SCAN+rVV10": 4.84, "HSE06+rVV10": 4.17, "rev-vdW-DF2": 4.92, "RPBE": 5.11}, {"member": "6%", "r²SCAN+rVV10": 3.4, "HSE06+rVV10": 2.54, "rev-vdW-DF2": 3.64, "RPBE": 3.82}], "agreement": {"margin": 0.1, "all methods": {"on_each_member's_sign": {"agree": 4, "disagree": 0}, "on_each_pair's_order": {"agree": 6, "disagree": 0}}, "HSE06+rVV10 against r²SCAN+rVV10": {"on_each_member's_sign": {"agree": 4, "disagree": 0}, "on_each_pair's_order": {"agree": 6, "disagree": 0}, "mean_difference": -0.547, "mean_absolute_difference_as_percent_of_the_mean_size": 9.9, "mean_absolute_difference_in_changes_between_members_as_percent_of_their_mean_size": 15.0}, "rev-vdW-DF2 against r²SCAN+rVV10": {"on_each_member's_sign": {"agree": 4, "disagree": 0}, "on_each_pair's_order": {"agree": 6, "disagree": 0}, "mean_difference": 0.005, "mean_absolute_difference_as_percent_of_the_mean_size": 2.8, "mean_absolute_difference_in_changes_between_members_as_percent_of_their_mean_size": 10.5}, "RPBE against r²SCAN+rVV10": {"on_each_member's_sign": {"agree": 4, "disagree": 0}, "on_each_pair's_order": {"agree": 6, "disagree": 0}, "mean_difference": 0.195, "mean_absolute_difference_as_percent_of_the_mean_size": 3.6, "mean_absolute_difference_in_changes_between_members_as_percent_of_their_mean_size": 10.2}}}, {"quantity": "the atom's binding energy in the deepest minimum that was found at the opening with the sheet's atoms in their places, from the free atom (positive where it binds), in eV", "methods_and_checks": ["Plane-wave PAW DFT in our DFT code, on a neutral, free-standing sheet. r²SCAN+rVV10 (in TaS₂ and NbS₂, rev-vdW-DF2) relaxed the minima and paths, which the learned potential PET-MAD-S 1.6 proposed, and the other functionals are single points at its structures. The barriers are unchecked, as we found no measured one for a metal's passage through a known opening. Against related measurements, mostly on supported sheets or bulk crystals, r²SCAN+rVV10 missed two of our marks. Taking a top under the free atom's energy plus 0.3 eV as passable, it gave 4 of 5 reported outcomes (3 of them inferred with DFT's help), but not the only one that was blocked, Au at bilayer silica. For K on graphene it gave a binding 46% (0.46 eV) stronger, and a height just over 7% lower, than those on graphite, against marks of 25% and 7%. It met our marks on 6 bond lengths in graphene's holes (1.2% off on average; 4 are EXAFS fits of N-doped carbon powders) and on adatoms' sites and magnetism (5 of 6 right, but not Co's site). The search can miss a lower path or minimum. A second one, with other random starts and twice the effort, moved 5 of 58 random cases' barriers by over 0.1 eV: one down by 0.4 eV (53%), and four up by 8 to 14%. Another learned potential led DFT to a barrier over 0.1 eV lower in 2 of 27 (by 4 to 5%), and to such a deeper minimum in 1 of 28 (by 7% of its binding). Cells about twice as large moved 10 barriers by 0.05 eV on average (1.5% of their mean, but 45% of the smallest), and their binding energies by up to 7%, though the cases that depend most on the k-mesh weren't among them. In 4 cases VASP, on the same structures, differed by up to 0.02 eV in the barrier (at most 8%) and up to 0.13 eV in the binding energy (29% of that one)."], "members": [{"member": "0%", "r²SCAN+rVV10": 2.54, "HSE06+rVV10": 2.63, "rev-vdW-DF2": 2.19, "RPBE": 1.96}, {"member": "2%", "r²SCAN+rVV10": 2.65, "HSE06+rVV10": 2.77, "rev-vdW-DF2": 2.28, "RPBE": 2.06}, {"member": "4%", "r²SCAN+rVV10": 2.78, "HSE06+rVV10": 2.95, "rev-vdW-DF2": 2.37, "RPBE": 2.16}, {"member": "6%", "r²SCAN+rVV10": 2.8, "HSE06+rVV10": 2.79, "rev-vdW-DF2": 2.54, "RPBE": 2.34}], "agreement": {"margin": 0.1, "all methods": {"on_each_member's_sign": {"agree": 4, "disagree": 0}, "on_each_pair's_order": {"agree": 2, "disagree": 1, "too_close_to_tell": 3}}, "HSE06+rVV10 against r²SCAN+rVV10": {"on_each_member's_sign": {"agree": 4, "disagree": 0}, "on_each_pair's_order": {"agree": 4, "disagree": 0, "too_close_to_tell": 2}, "mean_difference": 0.0925, "mean_absolute_difference_as_percent_of_the_mean_size": 3.6, "mean_absolute_difference_in_changes_between_members_as_percent_of_their_mean_size": 62.6}, "rev-vdW-DF2 against r²SCAN+rVV10": {"on_each_member's_sign": {"agree": 4, "disagree": 0}, "on_each_pair's_order": {"agree": 3, "disagree": 0, "too_close_to_tell": 3}, "mean_difference": -0.347, "mean_absolute_difference_as_percent_of_the_mean_size": 12.9, "mean_absolute_difference_in_changes_between_members_as_percent_of_their_mean_size": 51.6}, "RPBE against r²SCAN+rVV10": {"on_each_member's_sign": {"agree": 4, "disagree": 0}, "on_each_pair's_order": {"agree": 3, "disagree": 0, "too_close_to_tell": 3}, "mean_difference": -0.562, "mean_absolute_difference_as_percent_of_the_mean_size": 20.9, "mean_absolute_difference_in_changes_between_members_as_percent_of_their_mean_size": 53.8}}}]}